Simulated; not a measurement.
{"series": "ZrO2 with 2 Ba on cation sites and 2 anion vacancies, in a cell of 32 formula units, as a (001) film", "what_changes": "the strain", "about": "These values are gathered from the members' own records, and the series may have further members that aren't given here. A pair of members is compared in the methods that have both. The methods disagree on it if two put it in opposite orders, each by more than any stated margin, and it's otherwise too close to tell if one is within that margin. Signs are counted likewise. A percentage is null where the mean size is within the margin. Agreement between methods doesn't show that they're right.", "quantities": [{"quantity": "the monoclinic (P2₁/c) phase's energy over that of the polar phase in the film's named orientation, in meV per formula unit", "methods_and_checks": ["DFT, from structures that the learned potential PET-MAD proposed. Each semilocal functional has its own relaxations, and any other method is a single point on those of r²SCAN+rVV10. A film is a bulk cell, strained from its own composition's stress-free polar phase. This phase takes its lowest orientation on that plane in r²SCAN+rVV10, while the polar one that it's set against isn't turned. The other methods mostly keep that orientation, which needn't be their lowest. The nearest checks against measurements follow, for r²SCAN+rVV10. The tetragonal phase's energy over the monoclinic's at 0 K, against the heats of that change in hot HfO2 and ZrO2: 28% too high on 2 values (mark 30%); the change is 98% off. This missed our marks. Whether the dopants with which one lab found a high remanent polarisation (Y, La, Sr, Ba, Nd, Sm and Er) favour polar over monoclinic HfO2, at 6.25%, more than those with a low one (Al, Ga, In, Mg, Co and Ni): 42 of 42 pairs go the right way. This met our marks. The order within either group wasn't tested. Which way HfO2's phases move with more Y, Sr, Ba, Mg or Ce, against experiment: 5 of 6 go the right way. This met our marks. The wrong one is Mg's."], "members": [{"member": "-2%", "r²SCAN": -17.0, "PBEsol": -17.6, "LDA": -5.8, "HSE06": -23.4}, {"member": "0%", "r²SCAN": -19.7, "PBEsol": -22.5, "LDA": -11.9, "HSE06": -27.5}, {"member": "2%", "r²SCAN": -35.8, "PBEsol": -38.4, "LDA": -27.3, "HSE06": -49.9}]}, {"quantity": "the tetragonal (P4₂/nmc) phase's energy over that of the polar phase in the film's named orientation, in meV per formula unit", "methods_and_checks": ["DFT, from structures that the learned potential PET-MAD proposed. Each semilocal functional has its own relaxations, and any other method is a single point on those of r²SCAN+rVV10. A film is a bulk cell, strained from its own composition's stress-free polar phase. This phase takes its lowest orientation on that plane in r²SCAN+rVV10, while the polar one that it's set against isn't turned. The other methods mostly keep that orientation, which needn't be their lowest. The nearest checks against measurements follow, for r²SCAN+rVV10. The tetragonal phase's energy over the monoclinic's at 0 K, against the heats of that change in hot HfO2 and ZrO2: 28% too high on 2 values (mark 30%); the change is 98% off. This missed our marks. Whether the dopants with which one lab found a high remanent polarisation (Y, La, Sr, Ba, Nd, Sm and Er) favour polar over monoclinic HfO2, at 6.25%, more than those with a low one (Al, Ga, In, Mg, Co and Ni): 42 of 42 pairs go the right way. This met our marks. The order within either group wasn't tested. Which way HfO2's phases move with more Y, Sr, Ba, Mg or Ce, against experiment: 5 of 6 go the right way. This met our marks. The wrong one is Mg's."], "members": [{"member": "-2%", "note": "Its own record lists a doubt. The cell that is listed as tetragonal is so only on average. It has distorted with the cell's own period, and only 49% of the Hf and Zr that could have eight bonds keep them. An undistorted tetragonal phase would lie higher.", "r²SCAN": -5.1, "PBEsol": -8.0, "LDA": -18.6, "HSE06": -9.7}, {"member": "0%", "note": "Its own record lists a doubt. The cell that is listed as tetragonal is so only on average. It has distorted with the cell's own period, and only 31% of the Hf and Zr that could have eight bonds keep them. An undistorted tetragonal phase would lie higher. In LDA, the tetragonal phase distorted past our own limits for counting it as that phase.", "r²SCAN": 35.6, "PBEsol": 25.5, "HSE06": 33.4}, {"member": "2%", "note": "No value, as the tetragonal phase distorted past our own limits for counting it as that phase."}]}, {"quantity": "the best-oriented polar phase's energy over that of the polar phase in the film's named orientation, in meV per formula unit", "methods_and_checks": ["DFT, from structures that the learned potential PET-MAD proposed. Each semilocal functional has its own relaxations, and any other method is a single point on those of r²SCAN+rVV10. A film is a bulk cell, strained from its own composition's stress-free polar phase. This phase takes its lowest orientation on that plane in r²SCAN+rVV10, while the polar one that it's set against isn't turned. The other methods mostly keep that orientation, which needn't be their lowest. The nearest checks against measurements follow, for r²SCAN+rVV10. The tetragonal phase's energy over the monoclinic's at 0 K, against the heats of that change in hot HfO2 and ZrO2: 28% too high on 2 values (mark 30%); the change is 98% off. This missed our marks. Whether the dopants with which one lab found a high remanent polarisation (Y, La, Sr, Ba, Nd, Sm and Er) favour polar over monoclinic HfO2, at 6.25%, more than those with a low one (Al, Ga, In, Mg, Co and Ni): 42 of 42 pairs go the right way. This met our marks. The order within either group wasn't tested. Which way HfO2's phases move with more Y, Sr, Ba, Mg or Ce, against experiment: 5 of 6 go the right way. This met our marks. The wrong one is Mg's."], "members": [{"member": "-2%", "r²SCAN+rVV10": -21.9, "r²SCAN": -21.0, "PBEsol": -21.4, "LDA": -22.6, "HSE06": -20.9}, {"member": "0%", "r²SCAN+rVV10": 0.0, "r²SCAN": 0.0, "PBEsol": 0.0, "LDA": 0.0, "HSE06": 0.0}, {"member": "2%", "r²SCAN+rVV10": -18.1, "r²SCAN": -16.9, "PBEsol": -17.1, "LDA": -18.4, "HSE06": -15.3}], "agreement": {"margin": 2.0, "all methods": {"on_each_member's_sign": {"agree": 2, "disagree": 0, "too_close_to_tell": 1}, "on_each_pair's_order": {"agree": 3, "disagree": 0}}, "r²SCAN against r²SCAN+rVV10": {"on_each_member's_sign": {"agree": 2, "disagree": 0, "too_close_to_tell": 1}, "on_each_pair's_order": {"agree": 3, "disagree": 0}, "mean_difference": 0.7, "mean_absolute_difference_as_percent_of_the_mean_size": 5.3, "mean_absolute_difference_in_changes_between_members_as_percent_of_their_mean_size": 5.5}, "PBEsol against r²SCAN+rVV10": {"on_each_member's_sign": {"agree": 2, "disagree": 0, "too_close_to_tell": 1}, "on_each_pair's_order": {"agree": 3, "disagree": 0}, "mean_difference": 0.5, "mean_absolute_difference_as_percent_of_the_mean_size": 3.8, "mean_absolute_difference_in_changes_between_members_as_percent_of_their_mean_size": 4.6}, "LDA against r²SCAN+rVV10": {"on_each_member's_sign": {"agree": 2, "disagree": 0, "too_close_to_tell": 1}, "on_each_pair's_order": {"agree": 3, "disagree": 0}, "mean_difference": -0.333, "mean_absolute_difference_as_percent_of_the_mean_size": 2.5, "mean_absolute_difference_in_changes_between_members_as_percent_of_their_mean_size": 3.2}, "HSE06 against r²SCAN+rVV10": {"on_each_member's_sign": {"agree": 2, "disagree": 0, "too_close_to_tell": 1}, "on_each_pair's_order": {"agree": 3, "disagree": 0}, "mean_difference": 1.27, "mean_absolute_difference_as_percent_of_the_mean_size": 9.5, "mean_absolute_difference_in_changes_between_members_as_percent_of_their_mean_size": 12.8}}}, {"quantity": "the polar phase's gap, in eV", "methods_and_checks": ["DFT, from structures that the learned potential PET-MAD proposed. Each semilocal functional has its own relaxations, and any other method is a single point on those of r²SCAN+rVV10. A film is a bulk cell, strained from its own composition's stress-free polar phase. The gap counts a defect's level. The nearest checks against measurements follow. The HSE06 gap, against a film of Hf0.5Zr0.5O2: 6% too high on 1 value (mark 10%). This met our marks."], "members": [{"member": "-2%", "r²SCAN+rVV10": 4.15, "r²SCAN": 4.19, "PBEsol": 3.65, "LDA": 3.64, "HSE06": 5.24}, {"member": "0%", "r²SCAN+rVV10": 4.15, "r²SCAN": 4.18, "PBEsol": 3.64, "LDA": 3.62, "HSE06": 5.21}, {"member": "2%", "r²SCAN+rVV10": 4.05, "r²SCAN": 4.08, "PBEsol": 3.56, "LDA": 3.52, "HSE06": 5.11}], "agreement": {"margin": 0.03, "all methods": {"on_each_member's_sign": {"agree": 3, "disagree": 0}, "on_each_pair's_order": {"agree": 2, "disagree": 0, "too_close_to_tell": 1}}, "r²SCAN against r²SCAN+rVV10": {"on_each_member's_sign": {"agree": 3, "disagree": 0}, "on_each_pair's_order": {"agree": 2, "disagree": 0, "too_close_to_tell": 1}, "mean_difference": 0.0333, "mean_absolute_difference_as_percent_of_the_mean_size": 0.8, "mean_absolute_difference_in_changes_between_members_as_percent_of_their_mean_size": 10.0}, "PBEsol against r²SCAN+rVV10": {"on_each_member's_sign": {"agree": 3, "disagree": 0}, "on_each_pair's_order": {"agree": 2, "disagree": 0, "too_close_to_tell": 1}, "mean_difference": -0.5, "mean_absolute_difference_as_percent_of_the_mean_size": 12.1, "mean_absolute_difference_in_changes_between_members_as_percent_of_their_mean_size": 20.0}, "LDA against r²SCAN+rVV10": {"on_each_member's_sign": {"agree": 3, "disagree": 0}, "on_each_pair's_order": {"agree": 2, "disagree": 0, "too_close_to_tell": 1}, "mean_difference": -0.523, "mean_absolute_difference_as_percent_of_the_mean_size": 12.7, "mean_absolute_difference_in_changes_between_members_as_percent_of_their_mean_size": 20.0}, "HSE06 against r²SCAN+rVV10": {"on_each_member's_sign": {"agree": 3, "disagree": 0}, "on_each_pair's_order": {"agree": 2, "disagree": 0, "too_close_to_tell": 1}, "mean_difference": 1.07, "mean_absolute_difference_as_percent_of_the_mean_size": 26.0, "mean_absolute_difference_in_changes_between_members_as_percent_of_their_mean_size": 30.0}}}, {"quantity": "the barrier to uniform reversal across the cation planes, in meV per formula unit", "methods_and_checks": ["DFT, from structures that the learned potential PET-MAD proposed. Each semilocal functional has its own relaxations, and any other method is a single point on those of r²SCAN+rVV10. A film is a bulk cell, strained from its own composition's stress-free polar phase. A barrier is its top over the starting state, so it leaves out the larger climb from any lower structure on the way. Barriers have no measured values. The nearest checks against measurements follow, for r²SCAN+rVV10. The steepest slope of a uniform reversal's energy against its polarisation, on the route where it's least, against the coercive fields along c of (111) HfO2 films with Ce, Y or Zr: 7.7 times as large on 5 values (mark 50%). This missed our marks. Films switch by nuclei and moving walls."], "members": [{"member": "-2%", "r²SCAN+rVV10": 103.1, "r²SCAN": 108.7, "PBEsol": 104.8, "LDA": 109.0, "HSE06": 120.2}, {"member": "0%", "r²SCAN+rVV10": 115.5, "r²SCAN": 124.5, "PBEsol": 117.4, "LDA": 116.7, "HSE06": 138.9}, {"member": "2%", "r²SCAN+rVV10": 122.0, "r²SCAN": 137.4, "PBEsol": 122.5, "LDA": 113.6, "HSE06": 153.8}], "agreement": {"margin": 2.0, "all methods": {"on_each_member's_sign": {"agree": 3, "disagree": 0}, "on_each_pair's_order": {"agree": 2, "disagree": 1}}, "r²SCAN against r²SCAN+rVV10": {"on_each_member's_sign": {"agree": 3, "disagree": 0}, "on_each_pair's_order": {"agree": 3, "disagree": 0}, "mean_difference": 10.0, "mean_absolute_difference_as_percent_of_the_mean_size": 8.8, "mean_absolute_difference_in_changes_between_members_as_percent_of_their_mean_size": 51.9}, "PBEsol against r²SCAN+rVV10": {"on_each_member's_sign": {"agree": 3, "disagree": 0}, "on_each_pair's_order": {"agree": 3, "disagree": 0}, "mean_difference": 1.37, "mean_absolute_difference_as_percent_of_the_mean_size": 1.2, "mean_absolute_difference_in_changes_between_members_as_percent_of_their_mean_size": 7.4}, "LDA against r²SCAN+rVV10": {"on_each_member's_sign": {"agree": 3, "disagree": 0}, "on_each_pair's_order": {"agree": 2, "disagree": 1}, "mean_difference": -0.433, "mean_absolute_difference_as_percent_of_the_mean_size": 4.6, "mean_absolute_difference_in_changes_between_members_as_percent_of_their_mean_size": 75.7}, "HSE06 against r²SCAN+rVV10": {"on_each_member's_sign": {"agree": 3, "disagree": 0}, "on_each_pair's_order": {"agree": 3, "disagree": 0}, "mean_difference": 24.1, "mean_absolute_difference_as_percent_of_the_mean_size": 21.2, "mean_absolute_difference_in_changes_between_members_as_percent_of_their_mean_size": 77.8}}}, {"quantity": "the barrier on the lowest free path found, in meV per formula unit", "methods_and_checks": ["DFT, from structures that the learned potential PET-MAD proposed. Each semilocal functional has its own relaxations, and any other method is a single point on those of r²SCAN+rVV10. A film is a bulk cell, strained from its own composition's stress-free polar phase. A barrier is its top over the starting state, so it leaves out the larger climb from any lower structure on the way. On a free path the rows of atoms needn't reverse in step, so its barrier depends on the cell's size. The main method is r²SCAN+rVV10. The other methods have only the saddle that is highest in the main one. Barriers have no measured values. The nearest checks against measurements follow, for r²SCAN+rVV10. The steepest slope of a uniform reversal's energy against its polarisation, on the route where it's least, against the coercive fields along c of (111) HfO2 films with Ce, Y or Zr: 7.7 times as large on 5 values (mark 50%). This missed our marks. Films switch by nuclei and moving walls."], "members": [{"member": "-2%", "note": "Not every route had a reversed state to search towards. Its own record lists a doubt. In PET-MAD the free path passes through a structure 35 meV per formula unit below both polar states. The barrier that is given counts from the start, and the climb out of that structure is larger.", "r²SCAN+rVV10": 10.1, "r²SCAN": 11.1, "PBEsol": 10.5, "LDA": 11.1, "HSE06": 12.8}, {"member": "0%", "note": "Not every route had a reversed state to search towards.", "r²SCAN+rVV10": 23.0, "r²SCAN": 28.5, "PBEsol": 24.8, "LDA": 22.9, "HSE06": 33.5}, {"member": "2%", "note": "Not every route had a reversed state to search towards.", "r²SCAN+rVV10": 39.4, "r²SCAN": 45.7, "PBEsol": 37.9, "LDA": 35.7, "HSE06": 50.8}], "agreement": {"margin": 2.0, "all methods": {"on_each_member's_sign": {"agree": 3, "disagree": 0}, "on_each_pair's_order": {"agree": 3, "disagree": 0}}, "r²SCAN against r²SCAN+rVV10": {"on_each_member's_sign": {"agree": 3, "disagree": 0}, "on_each_pair's_order": {"agree": 3, "disagree": 0}, "mean_difference": 4.27, "mean_absolute_difference_as_percent_of_the_mean_size": 17.7, "mean_absolute_difference_in_changes_between_members_as_percent_of_their_mean_size": 18.1}, "PBEsol against r²SCAN+rVV10": {"on_each_member's_sign": {"agree": 3, "disagree": 0}, "on_each_pair's_order": {"agree": 3, "disagree": 0}, "mean_difference": 0.233, "mean_absolute_difference_as_percent_of_the_mean_size": 5.1, "mean_absolute_difference_in_changes_between_members_as_percent_of_their_mean_size": 11.3}, "LDA against r²SCAN+rVV10": {"on_each_member's_sign": {"agree": 3, "disagree": 0}, "on_each_pair's_order": {"agree": 3, "disagree": 0}, "mean_difference": -0.933, "mean_absolute_difference_as_percent_of_the_mean_size": 6.6, "mean_absolute_difference_in_changes_between_members_as_percent_of_their_mean_size": 16.0}, "HSE06 against r²SCAN+rVV10": {"on_each_member's_sign": {"agree": 3, "disagree": 0}, "on_each_pair's_order": {"agree": 3, "disagree": 0}, "mean_difference": 8.2, "mean_absolute_difference_as_percent_of_the_mean_size": 33.9, "mean_absolute_difference_in_changes_between_members_as_percent_of_their_mean_size": 29.7}}}, {"quantity": "the polarisation that reverses across the cation planes, in μC/cm²", "methods_and_checks": ["DFT, from structures that the learned potential PET-MAD proposed. Each semilocal functional has its own relaxations, and any other method is a single point on those of r²SCAN+rVV10. A film is a bulk cell, strained from its own composition's stress-free polar phase. The nearest checks against measurements follow, for r²SCAN+rVV10. The polarisation by the tetragonal route, against spontaneous ones inferred from Y-doped HfO2 films: 12% off on 3 values (mark 20%). This met our marks. That polarisation, against √3 times the remanent one of (111) HfO2 films with Ce, Y or Zr: 2.1 times as large on 5 values (mark 20%); the changes are 46% off; 2 of 2 go the right way. This missed our marks. A remanent value counts only the part of a film that is polar and switches."], "members": [{"member": "-2%", "r²SCAN+rVV10": 56.8, "r²SCAN": 58.3, "PBEsol": 57.9, "LDA": 58.5}, {"member": "0%", "r²SCAN+rVV10": 59.7, "r²SCAN": 61.5, "PBEsol": 60.3, "LDA": 59.8}, {"member": "2%", "r²SCAN+rVV10": 64.6, "r²SCAN": 68.1, "PBEsol": 64.9, "LDA": 62.2}], "agreement": {"margin": 0.3, "all methods": {"on_each_member's_sign": {"agree": 3, "disagree": 0}, "on_each_pair's_order": {"agree": 3, "disagree": 0}}, "r²SCAN against r²SCAN+rVV10": {"on_each_member's_sign": {"agree": 3, "disagree": 0}, "on_each_pair's_order": {"agree": 3, "disagree": 0}, "mean_difference": 2.27, "mean_absolute_difference_as_percent_of_the_mean_size": 3.8, "mean_absolute_difference_in_changes_between_members_as_percent_of_their_mean_size": 25.6}, "PBEsol against r²SCAN+rVV10": {"on_each_member's_sign": {"agree": 3, "disagree": 0}, "on_each_pair's_order": {"agree": 3, "disagree": 0}, "mean_difference": 0.667, "mean_absolute_difference_as_percent_of_the_mean_size": 1.1, "mean_absolute_difference_in_changes_between_members_as_percent_of_their_mean_size": 10.3}, "LDA against r²SCAN+rVV10": {"on_each_member's_sign": {"agree": 3, "disagree": 0}, "on_each_pair's_order": {"agree": 3, "disagree": 0}, "mean_difference": -0.2, "mean_absolute_difference_as_percent_of_the_mean_size": 2.3, "mean_absolute_difference_in_changes_between_members_as_percent_of_their_mean_size": 52.6}}}]}